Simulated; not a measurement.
{"formula": "Mg3Ag6Ga", "space_group": "P2_1/m", "property": "relaxed structure and formation energy", "method": {"name": "r²SCAN", "program": "dft", "known_error": "On alloys and other crystals with few anions or none in our tests, it missed measured formation enthalpies by 0.05 eV per atom and volumes by 1.5% on average. Its competing phases and elements may have used any of our builds. Put on one zero, their energies agreed within 0.13 meV per atom in nine of ten, but about one magnetic run in fifty ended in another state."}, "notes": ["A learned potential took the relaxation's first steps, and DFT finished it. No distortion of lower symmetry was looked for, except any that an order of spins or orbitals brings, so the crystal may be unstable against one.", "The hull is built from a list of measured and predicted phases of these elements, in the same method. Most of those were relaxed by a learned potential and then loosely by DFT, which in a few left the potential's cell as it was.", "In our tests the cohesive energies of 22 transition metals missed by 0.4 eV per atom on average, and a compound carries its elements' errors in proportion.", "The states at the Fermi level are averaged over about 0.1 eV.", "A label such as Mg1 counts that element's sites, in the structure's order.", "The formation energy is relative to hcp Mg, fcc Ag and α-Ga.", "Our list of phases has no other structure of this formula, so none was compared."], "values": {"formation_energy_eV_per_atom": -0.129, "energy_above_hull_meV_per_atom": 17, "cohesive_energy_eV_per_atom": 2.65, "band_gap_eV": 0.0, "states_at_fermi_level_per_eV_per_atom": 0.26, "unenhanced_sommerfeld_coefficient_mJ_per_K2_per_mol_of_atoms": 0.62, "density_g_per_cm3": 7.48, "volume_Å3_per_atom": 17.54, "magnetic_order": "none", "dimensions_of_bonding": 3, "is_polar": false, "nearest_neighbours_Å": {"Ag–Ga": 2.7, "Mg–Ag": 2.78, "Ag–Ag": 2.82}, "neighbours": {"Mg1": "9 Ag at 2.81 to 3.07 Å, 1 Ga at 3.09 Å and 2 Mg at 3.16 Å", "Mg2": "11 Ag at 2.81 to 3.02 Å and 1 Mg at 3.19 Å", "Mg3": "8 Ag at 2.78 to 2.89 Å, 1 Ga at 3.11 Å and 3 Mg (2 at 3.16 and 1 at 3.19 Å)", "Ag1": "1 Ga at 2.79 Å, 5 Mg at 2.81 to 2.91 Å and 6 Ag at 2.88 to 3.15 Å [anticuboctahedron]", "Ag2 and Ag5": "3 Ga at 2.79 to 2.87 Å, 4 Mg at 2.83 to 2.93 Å and 5 Ag at 2.95 to 3.15 Å", "Ag3": "1 Ga at 2.70 Å, 4 Mg (1 at 2.78, 2 at 2.87 and 1 at 2.88 Å) and 7 Ag at 2.85 to 3.23 Å [anticuboctahedron]", "Ag4": "8 Ag at 2.82 to 2.97 Å and 4 Mg (1 at 3.01, 2 at 3.02 and 1 at 3.07 Å) [anticuboctahedron]", "Ag6": "7 Mg at 2.81 to 2.94 Å and 5 Ag at 2.82 to 3.23 Å", "Ga": "8 Ag at 2.70 to 2.87 Å, 2 Mg at 3.09 and 3.11 Å and 2 Ga at 3.17 Å [anticuboctahedron]"}, "lowest_mixture_of_other_formulas": [{"formula": "MgAg3", "space_group": "Cmcm", "share_of_atoms": 0.6, "formation_energy_eV_per_atom": -0.13, "structure_is_by_analogy": true}, {"formula": "MgAgGa", "space_group": "P-62m", "share_of_atoms": 0.3, "formation_energy_eV_per_atom": -0.156, "structure_is_by_analogy": true}, {"formula": "MgAg", "space_group": "Pm-3m", "share_of_atoms": 0.1, "formation_energy_eV_per_atom": -0.211, "structure_is_from": "the Materials Project"}], "energy_above_that_mixture_meV_per_atom": 17}, "structure": {"cell": {"a": 7.833, "b": 4.731, "c": 10.078, "beta": 110.04}, "sites": [["Mg", "2e", 0.0511, 0.25, 0.3872], ["Mg", "2e", 0.2678, 0.25, 0.9895], ["Mg", "2e", 0.8545, 0.25, 0.7841], ["Ag", "2e", 0.1578, 0.25, 0.6833], ["Ag", "2e", 0.3653, 0.25, 0.2915], ["Ag", "2e", 0.5526, 0.25, 0.8698], ["Ag", "2e", 0.6635, 0.25, 0.1718], ["Ag", "2e", 0.7487, 0.25, 0.4808], ["Ag", "2e", 0.9686, 0.25, 0.0839], ["Ga", "2e", 0.4513, 0.25, 0.5854]], "relaxed_in": "r²SCAN", "before_relaxation": {"source": "a calculated one from the Alexandria database", "space_group": "P2_1/m", "cell": {"a": 7.801, "b": 4.823, "c": 10.331, "beta": 111.39}, "sites": [["Mg", "2e", 0.0523, 0.25, 0.3824], ["Mg", "2e", 0.2747, 0.25, 0.9845], ["Mg", "2e", 0.8591, 0.25, 0.7796], ["Ag", "2e", 0.1604, 0.25, 0.6777], ["Ag", "2e", 0.364, 0.25, 0.2844], ["Ag", "2e", 0.5588, 0.25, 0.866], ["Ag", "2e", 0.6656, 0.25, 0.1698], ["Ag", "2e", 0.7538, 0.25, 0.4783], ["Ag", "2e", 0.9712, 0.25, 0.0788], ["Ga", "2e", 0.458, 0.25, 0.5781]]}}, "notes_on_the_results": {"notes": ["The relaxed crystal is itself among the listed phases, one from Alexandria.", "No lower state came from starting with parallel spins."]}, "run_times": {"relaxation_and_ground_state": ["The learned potential PET-MAD, first guess at the structure, which DFT may not use (20 atoms): 12 s on 4 vCPUs (Intel Xeon).", "r²SCAN single point, 5 runs (20 atoms): from 28 s (96 k-points, light settings) to 4.6 min (96 k-points, spin-polarised, light settings) on 4 vCPUs, summing to 7.6 min.", "r²SCAN relaxation (20 atoms, 120 k-points, 6 steps): 60 s on 4 vCPUs (Intel Xeon 6975P-C).", "r²SCAN relaxation (20 atoms, 270 k-points, 4 steps): 23 s on 16 vCPUs (AMD EPYC).", "r²SCAN single point with band energies (20 atoms, 140 k-points, bands at 208 k-points): 3.9 min on 4 vCPUs (Intel Xeon 6975P-C).", "Together these used 57 vCPU-minutes."]}}